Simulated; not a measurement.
{"formula": "RbMnAuCl6", "space_group": "C2", "property": "effective masses", "method": {"name": "r²SCAN+U+rVV10 without spin–orbit coupling or phonons, as the bare bands' conductivity masses, averaged over each edge's carriers at 300 K", "program": "The DFT code and BoltzTraP2 26.3.1"}, "notes": ["A carrier's mass is the harmonic mean over directions.", "The distance to the next band is the least at one k-point, among the states within 0.1 eV of the edge.", "A density-of-states mass is that of one band with both spins which would hold as many carriers.", "Spin–orbit coupling on its heavy atoms can change the masses markedly.", "The moments are held in their order, which a real crystal may have lost at 300 K. Another order, even of nearly the same energy, can halve or double a heavy mass.", "Values are capped at 50 mₑ. A heavier mass is only rough, and the interpolation's noise can make it far too light.", "These masses can depend strongly on the U, and with the same U two codes differed by a quarter in one of our tests. Real carriers in such a crystal may hop as small polarons, which are left out.", "Coordinates of k are in the reciprocal axes of the conventional cell.", "The remaining notes are on the crystal's structure and ground state.", "In our tests on five chlorides and bromides, the gap in r²SCAN with a U was up to 1.5 eV too narrow.", "r²SCAN+U+rVV10 can choose the wrong magnetic order, or give one to a crystal that really has none."], "caution": "Some of these results are doubtful; see the notes after them.", "values": {"electron_mass_mₑ": 4.6, "electron_masses_by_direction_mₑ": {"along b": 2.0, "at 2° from [101]": 7.5, "at 5° from [10−1]": "over 50"}, "electron_density_of_states_mass_mₑ": 7.5, "effective_density_of_conduction_states_at_300_K_per_cm3": 5.2e+20, "conduction_bottom_at": "near k = (0, 0.56, 0.5)", "distance_to_the_next_conduction_band_of_its_spin_eV": 3.54, "distance_to_the_conduction_bottom_of_the_other_spin_eV": 0.01, "hole_mass_mₑ": 26, "hole_masses_by_direction_mₑ": {"at 17° from the normal to the ab plane": 15, "along b": 30, "at 17° from a": "over 50"}, "hole_density_of_states_mass_mₑ": 14, "effective_density_of_valence_states_at_300_K_per_cm3": 1.4e+21, "valence_top_at": "near k = (0.36, 0.82, −0.15)", "distance_to_the_next_valence_band_of_its_spin_eV": 0.06, "distance_to_the_valence_top_of_the_other_spin_eV": 0.36}, "structure": {"cell": {"a": 7.033, "b": 10.341, "c": 7.378, "beta": 97.93}, "sites": [["Rb", "2a", 0, 0, 0], ["Mn", "2b", 0, 0.3365, 0.5], ["Au", "2b", 0, 0.7057, 0.5], ["Cl", "4c", 0.142, 0.5427, 0.6835], ["Cl", "4c", 0.1715, 0.2257, 0.7531], ["Cl", "4c", 0.1845, 0.8608, 0.6683]], "relaxed_in": "r²SCAN+U+rVV10 (U = 1.7 eV on Mn)", "starting_structure": "a calculated one from the Alexandria database"}, "ground_state": {"method": "r²SCAN+U+rVV10", "program": "dft", "energy_above_hull_meV_per_atom": 93, "magnetic_order": "ferromagnetic", "kind_of_order_is_decided_in_this_method": false}, "notes_on_the_results": {"notes": ["Electrons, whose edge lies at a point near k = (0, 0.56, 0.5): 1.99 mₑ along b, 7.55 at 2° from [101] and 66 at 5° from [10−1], with a harmonic mean of 4.62. Their density-of-states mass, that of one band with both spins which would hold as many carriers as all their valleys do, is 7.52 mₑ. At the edge's own wavevector, the next band of its spin lies 3.72 eV higher. Among the states within 0.1 eV of the edge, that vertical distance falls to about 3.54 eV. The other spin's edge lies about 0.01 eV higher.", "Holes, whose edge lies at a point near k = (0.36, 0.82, −0.15): 14.7 mₑ at 17° from the normal to the ab plane, 30.0 along b and 71 at 17° from a, with a harmonic mean of 26.0. Their density-of-states mass, that of one band with both spins which would hold as many carriers as all their valleys do, is 14.5 mₑ. At the edge's own wavevector, the next band of its spin lies 0.24 eV lower. Among the states within 0.1 eV of the edge, that vertical distance falls to about 0.06 eV. The other spin's edge lies about 0.36 eV lower.", "The gap of these bands, 1.17 eV, is well under HSE06's, 2.02, so their edges may be other states than the real ones, or have other shapes.", "The remaining notes are on the crystal's structure and ground state.", "The magnetic order is undecided, since the lowest states are too close to rank with confidence."], "on_the_method": {"known_error": "We have no test on magnets or on bands as narrow as its electrons' and holes', whose masses depend strongly on the functional and the U, and whose real carriers often hop as small polarons."}}, "run_times": {"this_property": ["r²SCAN+U+rVV10 single point with band energies, 6 runs (9 atoms, 144 k-points, spin-polarised): from 9 s (bands at 1 k-point) to 65 s (bands at 320 k-points) on 16 vCPUs, summing to 3.7 min.", "BoltzTraP2, band interpolation and Boltzmann transport (9 atoms, 7 bands, 367 irreducible k-points): 5 s on 4 vCPUs (Intel Xeon).", "Together these used 60 vCPU-minutes."]}}